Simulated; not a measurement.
{"formula": "TbOF", "space_group": "R-3m", "property": "relaxed structure and formation energy", "method": {"name": "r²SCAN", "program": "our DFT code", "known_error": "On compounds of trivalent lanthanides with 4f in the core in our tests, it missed measured volumes by 1.5% and five formation enthalpies by 0.1 eV per atom on average. Its competing phases and elements may have used one too. Put on one zero, their energies agreed within 0.13 meV per atom in nine of ten, but about one magnetic run in fifty ended in another state."}, "notes": ["A learned potential took the relaxation's first steps, and DFT finished it. No distortion of lower symmetry was looked for, except any that an order of spins or orbitals brings, so the crystal may be unstable against one.", "The hull is built from a list of measured and predicted phases of these elements, in the same method. Most of those were relaxed by a learned potential and then loosely by DFT, which in a few left the potential's cell as it was.", "Tb is calculated as trivalent, with its 4f electrons held in the core, so their moment and levels are left out. Its PAW file is pslibrary's, regenerated with an added f projector that was set by agreement with VASP.", "The gap in r²SCAN is usually too narrow, but the 4f levels that are left out, above all Pr's and Tb's, can really lie inside a wide gap, and make the real one narrower still."], "structure": {"cell": {"a": 3.814, "c": 18.974}, "sites": [["Tb", "6c", 0, 0, 0.2417], ["O", "6c", 0, 0, 0.1213], ["F", "6c", 0, 0, 0.3696]], "relaxed_in": "r²SCAN", "before_relaxation": {"source": "a calculated one from the Materials Project", "space_group": "R-3m", "cell": {"a": 3.811, "c": 18.977}, "sites": [["Tb", "6c", 0, 0, 0.2416], ["O", "6c", 0, 0, 0.1214], ["F", "6c", 0, 0, 0.3697]]}}, "values": {"formation_energy_eV_per_atom": -4.233, "energy_above_hull_meV_per_atom": 0, "band_gap_eV": 5.44, "gap_is_direct": true, "least_direct_gap_eV": 5.44, "density_g_per_cm3": 8.08, "volume_Å3_per_atom": 13.28, "magnetic_order_without_4f_moments": "none", "dimensions_of_bonding": 3, "is_polar": false, "nearest_neighbours_Å": {"Tb–O": 2.27, "Tb–F": 2.43}, "neighbours": {"Tb": "4 O (3 at 2.27 and 1 at 2.28 Å) and 4 F (1 at 2.43 and 3 at 2.44 Å) [TbO₄F₄ cube]", "O": "4 Tb (3 at 2.27 and 1 at 2.28 Å)", "F": "4 Tb (1 at 2.43 and 3 at 2.44 Å)"}, "shortest_distances_of_other_pairs_Å": {"Tb–Tb": 3.6}, "lowest_mixture_of_other_formulas": [{"formula": "Tb3O2F5", "space_group": "Pnma", "share_of_atoms": 0.667, "formation_energy_eV_per_atom": -4.357, "structure_is_by_analogy": true}, {"formula": "Tb2O3", "space_group": "Ia-3", "share_of_atoms": 0.333, "formation_energy_eV_per_atom": -3.864, "structure_is_from": "the Materials Project"}], "energy_above_that_mixture_meV_per_atom": -40}, "measured": ["Measured on TbOF (phase not stated): density 7.89 g/cm³."], "notes_on_the_results": {"notes": ["The formation energy is relative to hcp Tb (with weak ferromagnetic 5d moments in r²SCAN; another order or stacking of that metal may lie slightly lower), O₂ molecules and F₂ molecules.", "Learned potentials relaxed some other structures of this formula and put them higher, and DFT didn't calculate them, so one may still be lower. The nearest are in space groups P2_1/c and P4/nmm, and are estimated to lie about 15 and 15 meV per atom higher.", "The relaxed crystal is itself among the listed phases, one from the Materials Project, and the Materials Project or the COD lists a sample in its space group.", "Formation energies here have false steps from one lanthanide to the next. In our tests against measurement, and relative to La₂O₃, the sesquioxides in plain r²SCAN are bound too weakly by 0.4 eV for each Pr, 0.25 for Nd and 0.1 for Sm, and too strongly for Tb to Tm. The steps are smaller in alloys. The energy above the hull mostly cancels these steps. These calculations overstate the lanthanides' contraction. In our r²SCAN tests against measured cells, insulators' volumes were typically 2% too large with Pr or Nd and 1 to 2% too small with Dy to Tm, against 0.5% too large with Y, La or Lu.", "No moments survive from a start with parallel spins.", "The band gap is direct, at a point near k = (0.33, 0.33, 0). The valence bands are as high at a point near k = (0.34, 0.32, 0.42), to within 0.01 eV. Here k is in the reciprocal axes of the conventional cell."]}, "run_times": {"relaxation_and_ground_state": ["The learned potential PET-OMat, first guess at the structure, which DFT may not use (6 atoms): 7 s on 4 vCPUs (Intel Xeon).", "Our DFT code, r²SCAN single point, 2 runs (6 atoms): 5 s (108 k-points, spin-polarised) and 5 s (500 k-points) on 4 vCPUs (AMD EPYC).", "Our DFT code, r²SCAN relaxation (6 atoms, 108 k-points, 6 steps): 7 s on 4 vCPUs (AMD EPYC).", "Our DFT code, r²SCAN single point with band energies, 2 runs (6 atoms, 108 k-points): 5 s (bands at 10 k-points) and 6 s (bands at 100 k-points) on 4 vCPUs (AMD EPYC).", "Together these used 2.3 vCPU-minutes."]}}